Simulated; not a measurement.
{"formula": "SrTiO3", "space_group": "P4mm", "property": "point defect", "of": {"defect": "Sr on Ti's site"}, "method": {"name": "r²SCAN supercell at one k-point, searched from several starting structures in PBEsol, corrected for its size, and set against HSE06's band edges", "program": "VASP 6.6.1, with our DFT code for the band edges and the permittivity, and pydefect 0.10.1 for the correction", "known_error": "This sort of defect wasn't checked systematically, but donors' levels deeper than 0.1 eV were 0.4 eV from measured ones on average, and anion vacancies' 0.6 eV, and localised holes were up to 0.8 eV too deep; formation energies were 0.5 eV off for Schottky and Frenkel pairs, nearly all in halides, and a like calculation of neutral oxygen vacancies was 0.8 eV off."}, "notes": ["Only the nearest neighbours are listed, so longer bonds may be left out. In such a compound of Ti, HSE06's gap may be too wide as well as too narrow, and the levels' depths err with it. The edges' error also passes into the formation energies of charged states, and of those with a shallow or localised carrier.", "The remaining notes are on the crystal's structure and ground state.", "The gap in r²SCAN is typically 20 to 30% too narrow, by our tests."], "caution": "Some of these results are doubtful; see the notes after them.", "values": {"host_band_gap_eV": 3.36, "stable_charges": [0, -1, -2], "further_charges_may_be_stable": true, "transition_levels": [{"charges": "0/-1", "above_valence_band_eV": null, "below_conduction_band_eV": null}, {"charges": "-1/-2", "above_valence_band_eV": 0.62, "below_conduction_band_eV": 2.74, "kind": "hole localised at the defect"}], "formation_energy_with_fermi_level_at_valence_band_top_eV": {"0": null, "-1": 6.08, "-2": 6.7}, "formation_energy_with_fermi_level_in_mid_gap_eV": 3.35, "growth_for_these_energies": {"favours_the_defect": "most", "chemical_potentials_from_elements_at_0_K_eV": {"Sr": -5.11, "Ti": -8.85}, "in_equilibrium_with": ["O₂ gas at 1000 K and 1 bar", "solid Sr₄Ti₃O₁₀ from the Materials Project"]}, "opposite_growth": {"chemical_potentials_from_elements_at_0_K_eV": {"Sr": -2.82, "Ti": -1.4}, "in_equilibrium_with": ["solid Sr₂Ti₁₃O₂₂ (structure by analogy)", "solid SrTi₁₁O₂₀ from the Materials Project"], "adds_to_formation_energy_eV": 5.17}, "unpaired_electrons": {"-1": 1, "-2": 0}, "capture_of_a_carrier": {"charge_before": -1, "captures": "electron", "zero_phonon_line_eV": 2.74, "relaxation_energy_eV": 1.35, "mean_phonon_energy_meV": 61, "huang_rhys_factor": null, "classical_barrier_to_nonradiative_capture_eV": 0.35, "emission_peak_if_radiative_eV": 1.38, "emission_width_at_300_K_eV": 0.74}}, "structure": {"cell": {"a": 3.904, "c": 3.922}, "sites": [["Sr", "1a", 0, 0, 0], ["Ti", "1b", 0.5, 0.5, 0.4965], ["O", "1b", 0.5, 0.5, 0.0161], ["O", "2c", 0.5, 0, 0.516]], "relaxed_in": "r²SCAN", "starting_structure": "a calculated one from the Open Quantum Materials Database"}, "ground_state": {"method": "r²SCAN", "program": "our DFT code", "energy_above_hull_meV_per_atom": 0, "magnetic_order": "none"}, "notes_on_the_results": {"notes": ["By its imaginary polar vibration the perfect crystal would distort at 0 K, and these numbers are for the undistorted form.", "Charges from 0 to −2 were calculated, in a supercell of 60 atoms whose images lie 9.6 Å apart. There, at one mean-value k-point, away from Γ, VASP relaxed eleven defect structures with PBEsol, and then, with r²SCAN, the best at each charge that the defect held. A relaxation stops, often at its first step in the second functional, once it is predicted to gain under 4 meV more in the first or 8 meV in the second, and that gain is counted. One that runs out of steps may have up to 50 meV left. The size correction (after Kumagai and Oba) uses a static permittivity taken as 109 to over 200 by axis. In our DFT code's perturbation theory with r²SCAN a polar vibration is imaginary, at 51i cm⁻¹, so the crystal has no static permittivity of its own, and that vibration is taken as real and very soft.", "Aligned by the mean electrostatic potential, HSE06's valence-band top lies 0.70 eV below r²SCAN's, and its conduction-band bottom 0.41 eV above r²SCAN's, whose gap is 2.25 eV with the supercell's settings. Unless it is said below, a deep level stays put while those edges move, so its depth changes by that edge's shift.", "The level (0/−1) isn't given: a further hole may well be held like the one before it, but this method can't show how deeply. At the level (−1/−2) the hole is localised on a pair of O that were 2.71 Å apart. Its energy is taken from the orbital that it empties, in the distorted cell with that orbital filled, since r²SCAN would spread it out, and moves with the valence-band top from r²SCAN to HSE06. It isn't known whether the defect can turn positive.", "At a charge of −2, it has 6 O at 2.24 Å, where Ti had 6 O at 1.88 to 2.04 Å. At a charge of −1 the defect has the localised hole. It is shared by two O, which close from 2.71 to 2.20 Å and hold 46% and 32% of its orbital.", "At a charge of 0 it or the atoms near it can rearrange, but the best such structure that was found misses being stable by 0.07 eV where it comes nearest: it has 6 O at 2.21 to 2.37 Å, where Ti had 6 O at 1.88 to 2.04 Å, and lies 0.4 Å off the site, and one O atom has moved 1.7 Å off its site, and two O have formed a bond of 1.50 Å.", "At a charge of −1 the defect can capture an electron from the conduction-band bottom, which frees 2.74 eV. The atoms then move, by 7.1 amu^½ Å in mass-weighted distance, and give 1.35 eV to phonons, so the emission peaks at 1.38 eV. Of that relaxation, 0.35 eV is the correction for the cell's size, mostly for the ions' polarisation beyond it. The motion and its forces are only those within the cell. By the forces that set off that motion, the phonons' mean energy is 61 meV, and so the Huang–Rhys factor is 22. That makes the band 0.68 eV wide at half its height in the cold, and 0.74 eV at 300 K. The two states' parabolas cross 0.35 eV up, which is the classical barrier to capture without light. Any error in HSE06's gap passes into these energies. Stiff modes rule the phonons' mean energy, and far softer ones the atoms' motion, so that Huang–Rhys factor can't be trusted. In our tests in GaN, this method's emission peaks were 0.15 to 0.9 eV too low.", "These further numbers aren't settled. By r²SCAN's own states, at 0, −1 and −2, without the trapped one, (0/−1) lies 0.05 eV inside the valence band.", "These numbers aren't settled, and are only for information. With the Fermi level at the valence-band top, the formation energy came out at 6.08 eV or less at a charge of 0. A bound isn't a run's energy, but that of the next charge with a weakly bound carrier added.", "O₂ is taken as no richer than at 1000 K and 1 bar, and all else is at 0 K. With the Fermi level less than 0.01 eV below the conduction-band bottom its energy is below zero, so it would form until it had pushed the Fermi level back."]}, "run_times": {"this_property": ["Our DFT code, r²SCAN single point, 2 runs (5 atoms): 5 s (128 k-points) and 13 s (588 k-points) on 4 vCPUs.", "Our DFT code, HSE06 single point with band energies (5 atoms, 128 k-points, bands at 2 k-points): 11 s on 16 vCPUs (AMD EPYC).", "Our DFT code, r²SCAN single point with band energies (5 atoms, 384 k-points, bands at 4 k-points): 6 s on 4 vCPUs (AMD EPYC).", "Our DFT code, r²SCAN DFPT Γ-point phonons, permittivity and Born charges with their ground state (5 atoms, 250 k-points, further k-points of its own for the field's response): 21 s on 4 vCPUs (AMD EPYC).", "pydefect, finite-size charge corrections, 20 runs: 2 to 3 s each on 4 vCPUs, summing to 47 s.", "Its runs, timed or not, include those on the perfect crystal, and any on an element, but not those behind its hull of competing phases."]}}